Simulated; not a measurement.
{"formula": "C12H11BrO4", "space_group": "P-1", "property": "electric field gradients and quadrupole couplings", "method": {"name": "r²SCAN+rVV10", "program": "dft", "known_error": "In our tests on 74 crystals, 83 quadrupole couplings of various elements lay typically 10% from the measured ones, and within 25% four times in five, though small ones can be far off."}, "notes": ["The gradients are for atoms at rest. Vzz is the tensor's principal value of largest size. A coupling is the size of eQVzz/h, for the isotope's tabulated quadrupole moment Q (Stone, IAEA, INDC(NDS)-0833, 2021). A site's number counts its element's sites in the structure's order.", "Our tests had no ²H. Where water or a CH₃, NH₃ or NH₄ group turns, a measured coupling is an average, and can be far smaller.", "The remaining notes are on the crystal's structure and ground state.", "In a crystal of molecules, the gap in r²SCAN+rVV10 was typically 35 to 45% narrower than by G₀W₀ in our tests."], "caution": "Some of these results are doubtful; see the notes after them.", "values": {"sites": {"C1": {"Vzz_1e21_V_per_m2": 2.65, "asymmetry": 0.08}, "C2": {"Vzz_1e21_V_per_m2": 2.27, "asymmetry": 0.26}, "C3": {"Vzz_1e21_V_per_m2": 2.01, "asymmetry": 0.26}, "C4": {"Vzz_1e21_V_per_m2": -3.48, "asymmetry": 0.54}, "C5": {"Vzz_1e21_V_per_m2": 1.99, "asymmetry": 0.36}, "C6": {"Vzz_1e21_V_per_m2": 5.08, "asymmetry": 0.1}, "C7": {"Vzz_1e21_V_per_m2": -3.66, "asymmetry": 0.33}, "C8": {"Vzz_1e21_V_per_m2": 4.19, "asymmetry": 0.24}, "C9": {"Vzz_1e21_V_per_m2": 4.91, "asymmetry": 0.22}, "C10": {"Vzz_1e21_V_per_m2": -4.86, "asymmetry": 0.99}, "C11": {"Vzz_1e21_V_per_m2": -1.27, "asymmetry": 0.42}, "C12": {"Vzz_1e21_V_per_m2": -3.38, "asymmetry": 0.86}, "H1": {"Vzz_1e21_V_per_m2": 2.89, "asymmetry": 0.08, "isotope": "2H", "quadrupole_coupling_size_MHz": 0.2, "highest_NQR_line_MHz": 0.154}, "H2": {"Vzz_1e21_V_per_m2": 2.74, "asymmetry": 0.09, "isotope": "2H", "quadrupole_coupling_size_MHz": 0.189, "highest_NQR_line_MHz": 0.146}, "H3": {"Vzz_1e21_V_per_m2": 2.73, "asymmetry": 0.08, "isotope": "2H", "quadrupole_coupling_size_MHz": 0.189, "highest_NQR_line_MHz": 0.145}, "H4": {"Vzz_1e21_V_per_m2": 2.75, "asymmetry": 0.11, "isotope": "2H", "quadrupole_coupling_size_MHz": 0.19, "highest_NQR_line_MHz": 0.148}, "H5": {"Vzz_1e21_V_per_m2": 2.91, "asymmetry": 0.05, "isotope": "2H", "quadrupole_coupling_size_MHz": 0.201, "highest_NQR_line_MHz": 0.154}, "H6": {"Vzz_1e21_V_per_m2": 2.72, "asymmetry": 0.09, "isotope": "2H", "quadrupole_coupling_size_MHz": 0.188, "highest_NQR_line_MHz": 0.145}, "H7": {"Vzz_1e21_V_per_m2": 2.65, "asymmetry": 0.06, "isotope": "2H", "quadrupole_coupling_size_MHz": 0.183, "highest_NQR_line_MHz": 0.14}, "H8": {"Vzz_1e21_V_per_m2": 2.78, "asymmetry": 0.01, "isotope": "2H", "quadrupole_coupling_size_MHz": 0.192, "highest_NQR_line_MHz": 0.145}, "H9": {"Vzz_1e21_V_per_m2": 2.6, "asymmetry": 0.06, "isotope": "2H", "quadrupole_coupling_size_MHz": 0.179, "highest_NQR_line_MHz": 0.137}, "H10": {"Vzz_1e21_V_per_m2": 2.79, "asymmetry": 0.04, "isotope": "2H", "quadrupole_coupling_size_MHz": 0.193, "highest_NQR_line_MHz": 0.146}, "H11": {"Vzz_1e21_V_per_m2": 2.57, "asymmetry": 0.05, "isotope": "2H", "quadrupole_coupling_size_MHz": 0.178, "highest_NQR_line_MHz": 0.136}, "O1": {"Vzz_1e21_V_per_m2": 17.2, "asymmetry": 0.94, "isotope": "17O", "quadrupole_coupling_size_MHz": 10.6, "highest_NQR_line_MHz": 2.84}, "O2": {"Vzz_1e21_V_per_m2": 15.4, "asymmetry": 0.42, "isotope": "17O", "quadrupole_coupling_size_MHz": 9.54, "highest_NQR_line_MHz": 2.77}, "O3": {"Vzz_1e21_V_per_m2": 16.6, "asymmetry": 0.84, "isotope": "17O", "quadrupole_coupling_size_MHz": 10.3, "highest_NQR_line_MHz": 2.8}, "O4": {"Vzz_1e21_V_per_m2": -14.2, "asymmetry": 0.14, "isotope": "17O", "quadrupole_coupling_size_MHz": 8.79, "highest_NQR_line_MHz": 2.63}, "Br": {"Vzz_1e21_V_per_m2": 69.0, "asymmetry": 0.01, "Vzz_axis": "towards a neighbouring C", "isotope": "79Br", "quadrupole_coupling_size_MHz": 515, "highest_NQR_line_MHz": 258}}}, "structure": {"cell": {"a": 6.396, "b": 8.841, "c": 9.649, "alpha": 92.96, "beta": 86.37, "gamma": 98.73}, "sites": [["C", "2i", 0.0202, 0.1658, 0.3542], ["C", "2i", 0.0321, 0.0448, 0.82], ["C", "2i", 0.0931, 0.9081, 0.757], ["C", "2i", 0.1343, 0.9008, 0.2322], ["C", "2i", 0.1865, 0.1059, 0.4075], ["C", "2i", 0.2047, 0.4249, 0.0575], ["C", "2i", 0.2403, 0.9724, 0.3445], ["C", "2i", 0.2675, 0.8557, 0.8182], ["C", "2i", 0.3797, 0.6523, 0.6479], ["C", "2i", 0.392, 0.7669, 0.2745], ["C", "2i", 0.3876, 0.7444, 0.7792], ["C", "2i", 0.4497, 0.2745, 0.1234], ["H", "2i", 0.0154, 0.7256, 0.6014], ["H", "2i", 0.0699, 0.3337, 0.0682], ["H", "2i", 0.1155, 0.1023, 0.9068], ["H", "2i", 0.1576, 0.5349, 0.0887], ["H", "2i", 0.2692, 0.1612, 0.4952], ["H", "2i", 0.2706, 0.4241, 0.9506], ["H", "2i", 0.3142, 0.9186, 0.914], ["H", "2i", 0.3246, 0.7108, 0.5643], ["H", "2i", 0.3622, 0.6588, 0.3278], ["H", "2i", 0.4711, 0.3875, 0.3827], ["H", "2i", 0.5414, 0.779, 0.2121], ["O", "2i", 0.2218, 0.7746, 0.1871], ["O", "2i", 0.3636, 0.4033, 0.1511], ["O", "2i", 0.3952, 0.893, 0.376], ["O", "2i", 0.397, 0.1858, 0.0269], ["Br", "2i", 0.1759, 0.454, 0.6582]], "relaxed_in": "r²SCAN+rVV10", "starting_structure": "a measured one from the Crystallography Open Database"}, "ground_state": {"method": "r²SCAN+rVV10", "program": "dft", "energy_above_hull_meV_per_atom": 271, "magnetic_order": "none"}, "notes_on_the_results": {"notes": ["By Löwdin's projections, Br's p orbital along the axis of Vzz holds 1.27 electrons, and the two across it 1.96 each on average. These counts move charge from anions to cations, so they compare only between sites with like neighbours, and to about 0.03 electron. In our tests such counts followed large changes of a gradient, but not always those of about 10%.", "Where the asymmetry is near 1, Vzz's sign and axis say little.", "The remaining notes are on the crystal's structure and ground state.", "Its volume ends 8% smaller than in the measured structure from which it began. The calculation leaves out thermal and zero-point expansion."]}, "run_times": {"this_property": ["r²SCAN+rVV10 single point with electric field gradients (56 atoms, 80 k-points): 32 s on 16 vCPUs (Intel Xeon).", "r²SCAN+rVV10 single point (56 atoms, 80 k-points): 42 s on 16 vCPUs (Intel Xeon).", "Together these used 20 vCPU-minutes."]}}